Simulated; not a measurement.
{"formula": "SbP5O14", "space_group": "Pnma", "property": "band gap", "method": {"name": "HSE06, without phonons or spin–orbit coupling, but for the values that name the coupling", "program": "dft"}, "notes": ["Whether the gap is direct is left open, since the calculated cell is nearly 2 copies of a smaller one, whose bands it folds together.", "The change that spin–orbit coupling makes to the gap is from HSE06 made self-consistent with it.", "HSE06's band edges weren't searched for again with the coupling, so its gap with that may really be narrower."], "caution": "The crystal's structure or ground state is in some doubt; see the notes after the results.", "values": {"band_gap_eV": 6.32, "gap_type": null, "least_direct_gap_eV": null, "band_gap_with_spin_orbit_eV": 6.18}, "structure": {"cell": {"a": 8.739, "b": 12.884, "c": 9.117}, "sites": [["Sb", "4c", 0.0207, 0.25, 0.083], ["P", "4c", 0.435, 0.25, 0.0056], ["P", "8d", 0.0029, 0.582, 0.2999], ["P", "8d", 0.248, 0.5652, 0.7721], ["O", "4c", 0.2768, 0.25, 0.9492], ["O", "4c", 0.4707, 0.25, 0.165], ["O", "8d", 0.0059, 0.6305, 0.156], ["O", "8d", 0.0296, 0.1536, 0.5641], ["O", "8d", 0.1248, 0.5026, 0.6755], ["O", "8d", 0.1511, 0.1161, 0.1617], ["O", "8d", 0.1559, 0.526, 0.3491], ["O", "8d", 0.1737, 0.6259, 0.8893]], "relaxed_in": "r²SCAN", "starting_structure": "a guess, made by putting other elements into another crystal's structure, and relaxing or resizing it with learned potentials"}, "ground_state": {"method": "r²SCAN", "program": "dft", "energy_above_hull_meV_per_atom": 0, "band_gap_eV": 5.45, "band_gap_with_spin_orbit_eV": 5.31, "magnetic_order": "none"}, "notes_on_the_results": {"notes": ["The remaining notes are on the crystal's structure and ground state.", "The ground state's band edges weren't searched for again with spin–orbit coupling, so its gap with that may be too wide."], "on_the_method": {"known_error": "In our tests on 19 crystals other than halides to which it gave over 6 eV, HSE06 missed the measured gap, mostly an edge of absorption, by 0.65 eV on average, and was usually too narrow."}}, "run_times": {"this_property": ["HSE06 single point with band energies, 2 runs (80 atoms, 4 k-points): 38 s (bands at 2 k-points) and 40 s (bands at 6 k-points) on 32 vCPUs (AMD EPYC).", "HSE06+SOC single point with band energies (80 atoms, 4 k-points, bands at 2 k-points): 4.9 min on 32 vCPUs (AMD EPYC).", "Together these used 3.3 vCPU-hours."]}}